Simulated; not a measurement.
{"material": "C2/m Pt₃Si(11-1) on I4/mmm In(101)", "family": "joints between two conductors", "design": {"substrate": "In", "film": "Pt3Si", "fit": 1}, "method": "One abrupt interface between two stoichiometric slabs in vacuum, at 0 K, with the film strained to the substrate. Indices are on the axes of each space group's standard setting. Each crystal was relaxed beforehand in r²SCAN+rVV10 in VASP. The learned potential PET-MAD ranked its faces and endings, and with D3 chose the arrangement, and but for magnetic metals and some other magnets set the film's thinning and inner displacements and each slab's far face, which DFT holds as they are. r²SCAN+rVV10 in our DFT code (PAW, 480 eV, dipole correction) relaxed up to 6 Å on each side of the interface, and the same atoms of each slab alone, for up to three pairs of endings. The values are those of the pair with the highest work of separation less the cost of its two cuts, which is the potential's less what the bare slabs gain in DFT.", "check_against_measurements": {"summary": "The works were compared with published values for 30 pairs. The 6 pairs of solid elements, whose values rest on estimated surface energies, were 0.27 J/m² off (root mean square), but the 24 of a metal on a carbide, nitride or boride, mostly measured as liquid drops and then raised by 28% (the median by which the solid metals' calculated surface energies exceed their liquids' measured surface tensions), were 1.3 J/m² too high on average, and their differences hardly beat predicting none (1.15 against 1.26 J/m²). The work functions of 41 faces, nearly all of elements, were 0.31 eV off, and 0.11 eV too low on average. Works between other compounds, and the distance, are unchecked. About a fifth of the library was added after this comparison: most of its magnets, ordered alloys and semimetals, every crystal of over 24 atoms, and those with Pr, Nd or a noble gas.", "properties": {"work of separation": {"bar": "missed, with an error in a change of 1.18 J/m², against a bar of 0.45 and 1.44 for predicting no change", "least_change_taken_as_resolved": "1.45 J/m²"}, "contact potential": {"bar": "missed, with an error in a change of 0.41 eV, against a bar of 0.30 and 0.82 for predicting no change", "least_change_taken_as_resolved": "0.45 eV"}}}, "warnings": ["Nothing tests how far the two crystals would react in time, or whether this interface could be grown. Other faces, endings or oxygen contents can give very different values."], "caution": "Some of these results are doubtful; see the notes after them.", "substrate": {"formula": "In", "space_group": "I4/mmm", "face": "(101)", "cells_in_the_ending": 1, "outer_planes_before_relaxing": "In, In at 2.7 Å", "bare_work_function_eV": 3.96}, "film": {"formula": "Pt3Si", "space_group": "C2/m", "face": "(11-1)", "cells_in_the_ending": 1, "outer_planes_before_relaxing": "Pt₂Si, Pt at 0.8 Å, Pt at 2.0 Å, Pt₂Si at 2.7 Å", "on_the_relaxed_bare_face": "each element's outermost atom lies at a depth of 0.0 Å for Pt and 0.2 Å for Si", "note": "The lattice lengths are the unstrained crystal's, and the bare levels the strained film's.", "bare_work_function_eV": 5.22}, "fit": "1 cell of Pt₃Si(11-1) on 3 of In(101), with [1-10] along [1-3-1], in 28.6 Å² and 39 atoms; the film is strained by +4.6% and +2.4% in the plane and −3.4% along its normal", "values": {"work_of_separation_J_per_m2": 2.65, "shortest_distance_across_A": 2.66, "contact_potential_eV": 1.26}, "standard_errors": {"work_of_separation_J_per_m2": 0.02, "shortest_distance_across_A": 0.02}, "definitions": {"work_of_separation_J_per_m2": "The energy to part the interface into two relaxed slabs, with the film still strained.", "shortest_distance_across_A": "The shortest distance between an atom of the substrate and one of the film.", "contact_potential_eV": "The film's work function less the substrate's, on the bare faces that join.", "standard_errors": "Rough allowances for tied endings, a field in a slab, charge in r²SCAN's bands or a semimetal's gap on the k-mesh. They aren't statistical, and leave out the method's own error."}, "search": ["the learned potential PET-MAD, with D3's dispersion, relaxed 32 placings of 2 pairs of endings, and has a work of separation of 2.70 J/m² for this one", "Pt₃Si ends, before relaxing and in one cell of its face, in Pt₂Si, Pt at 0.8 Å, Pt at 2.0 Å, Pt₂Si at 2.7 Å"], "other_endings": ["in the same DFT with Pt₃Si ending in Pt, Pt₂Si at 0.7 Å, Pt₂Si at 2.5 Å, which ranks 0.06 J/m² behind: contact potential +1.26 eV and work of separation 2.61 J/m², with a bare work function of 5.22 eV for Pt₃Si and Pt–In nearest across (its joined cell's furthest atom, of In, moved 1.98 Å; less sure, for a rearranged joined cell)", "another pair of endings ties with the first, in this ranking or in the potential's alone, so its values could have come first"], "bonding": "shortest distance across 2.66 Å (Pt–In, the film's atom first); contacts within 1.17 times their covalent radii and 0.7 Å of both atoms' shortest: Pt–In 24.5 per nm² at 2.66–2.91 Å", "structure": {"cell_A": [[4.96, 2.882, 0.0], [-4.96, 2.882, 0.0], [0.0, 0.0, 38.4]], "symbols": "In In In In In In In In In In In In In In In Pt Si Pt Pt Pt Pt Si Pt Pt Si Pt Pt Pt Pt Si Pt Pt Si Pt Pt Pt Pt Si Pt", "substrate_atoms": 15, "positions_from_the_learned_potential_A": [[-0.0, 3.93, 7.16], [1.65, 2.95, 9.87], [-3.31, 1.97, 12.5], [0.01, 3.91, 15.01], [-1.77, 1.24, 17.95], [1.65, 1.05, 7.16], [-1.65, 2.95, 9.87], [3.31, 1.97, 12.5], [1.68, 1.04, 15.35], [0.17, 4.11, 17.88], [-1.65, 1.05, 7.16], [0.0, 0.06, 9.87], [-0.0, 1.97, 12.5], [-1.6, 1.03, 15.03], [1.82, 1.29, 18.33], [1.61, 2.32, 31.24], [0.08, 0.63, 31.03], [-2.73, 2.48, 30.9], [-0.44, 4.06, 30.71], [3.4, 3.45, 29.4], [0.71, 2.3, 28.72], [-2.15, 3.88, 28.98], [0.9, 5.16, 28.46], [-1.59, 2.32, 27.17], [1.56, 3.55, 26.82], [3.57, 2.25, 26.9], [0.89, 1.06, 26.3], [-0.01, 3.53, 25.11], [-2.71, 2.3, 24.55], [-0.61, 1.14, 24.53], [2.57, 2.32, 24.36], [-0.03, 5.25, 22.84], [-1.73, 3.53, 22.71], [0.46, 2.4, 22.58], [2.92, 4.05, 21.95], [-3.24, 3.45, 20.92], [3.85, 2.31, 20.01], [0.86, 4.09, 20.84], [-0.25, 2.23, 19.89]], "relaxed_positions_A": [[0.0, 3.93, 7.16], [1.65, 2.95, 9.87], [-3.31, 1.97, 12.5], [0.05, 3.89, 15.07], [-1.83, 1.23, 18.05], [1.65, 1.05, 7.16], [-1.65, 2.95, 9.87], [3.31, 1.97, 12.5], [1.73, 1.03, 15.38], [0.09, 4.09, 17.95], [-1.65, 1.05, 7.16], [0.0, 0.06, 9.87], [0.0, 1.97, 12.5], [-1.59, 1.02, 15.11], [1.81, 1.31, 18.38], [1.62, 2.27, 31.29], [0.1, 0.58, 31.08], [-2.71, 2.43, 30.95], [-0.42, 4.01, 30.76], [3.41, 3.4, 29.45], [0.73, 2.25, 28.78], [-2.13, 3.83, 29.03], [0.91, 5.11, 28.51], [-1.58, 2.27, 27.22], [1.57, 3.49, 26.88], [3.59, 2.2, 26.95], [0.9, 1.01, 26.35], [0.0, 3.48, 25.16], [-2.71, 2.27, 24.6], [-0.62, 1.11, 24.61], [2.58, 2.28, 24.41], [-0.02, 5.24, 22.9], [-1.71, 3.51, 22.77], [0.48, 2.35, 22.64], [2.91, 4.04, 22.05], [-3.22, 3.43, 20.97], [3.89, 2.34, 20.14], [0.89, 4.06, 20.9], [-0.27, 2.22, 19.96]], "largest_force_eV_per_A": 0.022}, "notes_on_the_results": {"warnings": ["The joined cell has rearranged, moving an atom of In in In by 1.7 Å, and another search could end elsewhere.", "The calculated cell of In differs in shape from its measured one by over 5%, so the fit and the strains may not be the real crystal's."]}, "run_times": ["structure search with the learned potential PET-MAD and D3 (39 atoms): 110 s on 16 vCPUs (AMD EPYC).", "r²SCAN+rVV10 relaxation of a slab in our DFT code, 5 runs (15 to 39 atoms): 21 to 102 s each on 16 vCPUs (AMD EPYC).", "r²SCAN+rVV10 single point of a slab in our DFT code, 5 runs (15 to 39 atoms): 29 to 69 s each on 16 vCPUs (AMD EPYC, Intel Xeon)."]}